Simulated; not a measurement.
{"formula": "V2FeCo", "space_group": "P4/mmm", "property": "relaxed structure and formation energy", "method": {"name": "r²SCAN", "program": "dft", "known_error": "On magnetic metals in our tests, it missed measured formation enthalpies by 0.08 eV per atom and volumes by 2% on average. Its competing phases and elements may have used any of our builds. Put on one zero, their energies agreed within 0.13 meV per atom in nine of ten, but about one magnetic run in fifty ended in another state."}, "notes": ["A learned potential took the relaxation's first steps, and DFT finished it. No distortion of lower symmetry was looked for, except any that an order of spins or orbitals brings, so the crystal may be unstable against one.", "The hull is built from a list of measured and predicted phases of these elements, in the same method. Most of those were relaxed by a learned potential and then loosely by DFT, which in a few left the potential's cell as it was.", "In our tests the cohesive energies of 22 transition metals missed by 0.4 eV per atom on average, and a compound carries its elements' errors in proportion.", "The states at the Fermi level are averaged over about 0.1 eV.", "The formation energy is relative to bcc V, ferromagnetic bcc Fe and ferromagnetic fcc Co (lower in r²SCAN than its usual form).", "Our list of phases has no other structure of this formula, so none was compared.", "r²SCAN puts the magnetic metals Cr, Fe and Co too low in energy beside many of their compounds, so one that has been made can seem unstable, most of all where that element is among its competing phases. In our tests, the formation energies of CoSb, Co₂P, Zr₂Co, HfCo₂, FeGe, FeSi and Cr₃Si lay about 0.1 to 0.2 eV per atom above measured ones, but those of Pt's alloys with Cr or Fe (CrPt₃, FePt, FePt₃ and Fe₃Pt) lay about as far below.", "r²SCAN can give a metal moments that are too large, or that the real one lacks, and can choose the wrong order."], "structure": {"cell": {"a": 4.069, "c": 2.931}, "sites": [["V", "2e", 0, 0.5, 0.5], ["Fe", "1a", 0, 0, 0], ["Co", "1c", 0.5, 0.5, 0]], "relaxed_in": "r²SCAN", "before_relaxation": {"source": "a calculated one from the Alexandria database", "space_group": "I4/mmm", "cell": {"a": 5.405, "c": 6.435}, "sites": [["V", "8h", 0.2414, 0.2414, 0], ["Fe", "4e", 0, 0, 0.2741], ["Co", "4d", 0, 0.5, 0.25]]}}, "values": {"formation_energy_eV_per_atom": -0.071, "energy_above_hull_meV_per_atom": 94, "cohesive_energy_eV_per_atom": 4.75, "band_gap_eV": 0.0, "states_at_fermi_level_per_eV_per_atom": 0.85, "unenhanced_sommerfeld_coefficient_mJ_per_K2_per_mol_of_atoms": 2.01, "density_g_per_cm3": 7.42, "volume_Å3_per_atom": 12.13, "magnetic_order": "ferrimagnetic", "kind_of_order_is_decided_in_this_method": true, "net_moment_μB_per_formula_unit": 1.24, "dimensions_of_bonding": 3, "is_polar": false, "nearest_neighbours_Å": {"V–Co": 2.51, "V–Fe": 2.51}, "neighbours": {"V": "4 Fe at 2.51 Å, 4 Co at 2.51 Å and 6 V (4 at 2.88 and 2 at 2.93 Å)", "Fe": "8 V at 2.51 Å, 4 Co at 2.88 Å and 2 Fe at 2.93 Å", "Co": "8 V at 2.51 Å, 4 Fe at 2.88 Å and 2 Co at 2.93 Å"}, "lowest_mixture_of_other_formulas": [{"formula": "V3Co", "space_group": "Pm-3n", "share_of_atoms": 0.571, "formation_energy_eV_per_atom": -0.16, "structure_is_from": "the Materials Project"}, {"formula": "FeCo", "space_group": "Pm-3m", "share_of_atoms": 0.214, "formation_energy_eV_per_atom": -0.219, "structure_is_from": "the Materials Project"}, {"formula": "VFe2", "space_group": "I4/mmm", "share_of_atoms": 0.214, "formation_energy_eV_per_atom": -0.127, "structure_is_by_analogy": true}], "energy_above_that_mixture_meV_per_atom": 94}, "notes_on_the_results": {"notes": ["The crystal's relaxation began in space group I4/mmm with 8 atoms in the primitive cell, and ended within 0.03 Å of the higher symmetry of space group P4/mmm."]}, "run_times": {"relaxation_and_ground_state": ["The learned potential PET-OMat, first guess at the structure, which DFT may not use (8 atoms): 12 s on 4 vCPUs (AMD EPYC).", "r²SCAN single point, 47 runs: from 8 s (8 atoms, 7×7×7 k-mesh, light settings) to 53 s (8 atoms, 864 k-points, spin-polarised) on 4 vCPUs (Intel Xeon), summing to 19 min.", "r²SCAN single point, 10 runs (spin-polarised, light settings): from 7 s to 30 s (both of those: 16 atoms, 180 k-points) on 16 vCPUs, summing to 2.9 min.", "r²SCAN relaxation, 7 runs (spin-polarised): from 15 s (8 atoms, 384 k-points, 6 steps) to 39 s (8 atoms, 864 k-points, 5 steps) on 16 vCPUs (Intel Xeon), summing to 2.9 min.", "r²SCAN single point (8 atoms, 256 k-points, spin-polarised, light settings): 47 s on 4 vCPUs (Intel Xeon).", "r²SCAN single point with band energies (4 atoms, 4,096 k-points, bands at 397 k-points, spin-polarised): 10 s on 16 vCPUs (AMD EPYC).", "Together these used 2.9 vCPU-hours."]}}